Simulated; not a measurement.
{"formula": "ZrTiS4", "space_group": "C2/m", "property": "band gap under pressure", "method": {"name": "r²SCAN+rVV10, from cells of slightly less and more volume with the shape and atoms relaxed, at 0 K", "program": "dft", "known_error": "In our tests of r²SCAN on nine mostly stiff crystals without moments, the gap's dE/d ln V was on average 1.0 eV from the measured one and its dE/dP 7 meV per GPa, though a soft crystal's error per GPa can be many times that."}, "notes": ["Its molecules, chains or layers are only weakly bound to one another, so the modulus, and any slope per GPa, is rough."], "caution": "Some of these results are doubtful; see the notes after them.", "values": {"gap_slope_with_pressure_meV_per_GPa": -142, "gap_slope_with_log_volume_eV": 4.42, "least_direct_gap_slope_with_log_volume_eV": null, "hydrostatic_bulk_modulus_GPa": 31.1}, "structure": {"cell": {"a": 13.111, "b": 3.549, "c": 6.15, "beta": 117.79}, "sites": [["Zr", "2a", 0, 0, 0], ["Ti", "2d", 0, 0.5, 0.5], ["S", "4i", 0.121, 0, 0.7741], ["S", "4i", 0.3758, 0, 0.6961]], "relaxed_in": "r²SCAN+rVV10", "starting_structure": "a calculated one from the Alexandria database"}, "ground_state": {"method": "r²SCAN+rVV10", "program": "dft", "energy_above_hull_meV_per_atom": 24, "band_gap_eV": 0.57, "magnetic_order": "none"}, "notes_on_the_results": {"notes": ["With 2% less and more volume (steps of 0.02 in ln V), and the shape and atoms relaxed, the pressure changes by +0.69 and −0.55 GPa, which is a bulk modulus of 31.1 GPa. Each 1% of volume changes a by 0.59%, b by 0.14% and c by 0.14%, and the angles too.", "The r²SCAN+rVV10 gap changes by −91 meV when squeezed and by +85 meV when stretched, so dE/d ln V is 4.42 eV and dE/dP is −142.2 meV per GPa.", "The least direct gap changes by −101 meV when squeezed and by +75 meV when stretched. Those make no single slope. The squeezed side alone gives a dE/d ln V of 5.05 eV and the stretched side 3.77, and neither counts as a result.", "The remaining notes are on the crystal's structure and ground state.", "At its size, the gap in r²SCAN+rVV10 is typically 20 to 40% too narrow, by our tests, and can be under half the real one."]}, "run_times": {"this_property": ["r²SCAN+rVV10 relaxation in a fixed cell, 9 runs (6 atoms, 288 k-points): from 6 s (2 steps) to 11 s (4 steps) on 16 vCPUs (AMD EPYC), summing to 71 s.", "r²SCAN+rVV10 single point with band energies, 3 runs (6 atoms, 200 k-points): from 10 s (bands at 63 k-points) to 11 s (bands at 76 k-points) on 4 vCPUs (AMD EPYC), summing to 32 s.", "Together these used 21 vCPU-minutes."]}}